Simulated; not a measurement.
{"formula": "Sn6SiO8", "space_group": "P6_3mc", "property": "Mössbauer parameters", "of": {"nucleus": "119Sn"}, "method": {"name": "r²SCAN", "program": "dft", "known_error": "In our tests its isomer shifts missed 27 measured ones by 0.12 mm/s on average, and its splittings were typically a quarter off, and too large for tin(II)."}, "notes": ["The parameters are for atoms at rest. The splitting has the sign of eQVzz, for the excited nucleus's tabulated quadrupole moment Q of −132 mb (Stone, IAEA, INDC(NDS)-0833, 2021). A site's number counts its element's sites in the structure's order.", "The isomer shift is against CaSnO₃ or SnO₂, from the density at the nucleus by a straight line that is fitted to measured shifts. How well it ranks similar crystals hasn't been tested.", "Spin–orbit coupling is left out, which can move the gradients at and beside Sn. In our tests it moved some heavy elements' by next to nothing, and Bi's in Bi₂Se₃ by over half.", "The remaining notes are on the crystal's structure and ground state.", "The gap in r²SCAN is typically 20 to 30% too narrow, by our tests."], "values": {"sites": {"Sn1": {"isomer_shift_mm_per_s": 2.89, "quadrupole_splitting_mm_per_s": 2.93, "Vzz_1e21_V_per_m2": -32.8, "asymmetry": 0.69, "Vzz_axis": "at 43° to its shortest bond (to O)"}, "Sn2": {"isomer_shift_mm_per_s": 2.87, "quadrupole_splitting_mm_per_s": 2.7, "Vzz_1e21_V_per_m2": -30.0, "asymmetry": 0.73, "Vzz_axis": "at 48° to its shortest bond (to O)"}}, "mean_isomer_shift_mm_per_s": 2.88}, "structure": {"cell": {"a": 7.321, "c": 11.847}, "sites": [["Sn", "6c", 0.1723, 0.8277, 0], ["Sn", "6c", 0.4941, 0.5059, 0.2424], ["Si", "2b", "1/3", "2/3", 0.499], ["O", "2b", "1/3", "2/3", 0.3601], ["O", "2b", "1/3", "2/3", 0.9782], ["O", "6c", 0.1933, 0.8067, 0.1744], ["O", "6c", 0.4559, 0.5441, 0.546]], "relaxed_in": "r²SCAN", "starting_structure": "a measured one from the Crystallography Open Database"}, "ground_state": {"method": "r²SCAN", "program": "dft", "energy_above_hull_meV_per_atom": 45, "magnetic_order": "none"}, "notes_on_the_results": {"notes": ["By Löwdin's projections, Sn1's valence shell holds 1.62 s and 1.50 p electrons, of which the p orbital along the axis of Vzz holds 0.72 electrons, and the two across it 0.39 each on average; Sn2's valence shell holds 1.61 s and 1.49 p electrons, of which the p orbital along the axis of Vzz holds 0.71 electrons, and the two across it 0.39 each on average. These counts move charge from anions to cations, so they compare only between sites with like neighbours, and to about 0.03 electron. They can explain a change of tens of percent in a gradient, but no smaller one. In a few test crystals an s electron was worth about +3.6 mm/s of shift, and a p electron −0.4."]}, "run_times": {"this_property": ["r²SCAN single point with electric field gradients (30 atoms, 100 k-points): 27 s on 4 vCPUs (AMD EPYC).", "r²SCAN single point (30 atoms, 100 k-points): 46 s on 4 vCPUs (AMD EPYC).", "Together these used 4.9 vCPU-minutes."]}}